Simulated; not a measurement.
{"formula": "CdS", "space_group": "R3m", "property": "effective masses", "method": {"name": "r²SCAN+rVV10 without spin–orbit coupling or phonons, as the bare bands' conductivity masses, averaged over each edge's carriers at 300 K", "program": "The DFT code and BoltzTraP2 26.3.1", "known_error": "In our tests against HSE06 with spin–orbit coupling, r²SCAN's mean masses were 8% off for the electrons of 12 semiconductors and 13% off for the holes of nine, which were mostly too light."}, "notes": ["A carrier's mass is the harmonic mean over directions.", "The distance to the next band is the least at one k-point, among the states within 0.1 eV of the edge.", "Spin–orbit coupling splits a degenerate valence top, and can make the holes' density-of-states mass lighter.", "The remaining notes are on the crystal's structure and ground state.", "The gap in r²SCAN+rVV10 is typically 20 to 30% too narrow, by our tests."], "structure": {"cell": {"a": 4.14, "c": 40.48}, "sites": [["Cd", "3a", 0, 0, 0], ["Cd", "3a", 0, 0, 0.1667], ["Cd", "3a", 0, 0, 0.4167], ["Cd", "3a", 0, 0, 0.5833], ["S", "3a", 0, 0, 0.0626], ["S", "3a", 0, 0, 0.2293], ["S", "3a", 0, 0, 0.4794], ["S", "3a", 0, 0, 0.646]], "relaxed_in": "r²SCAN+rVV10", "starting_structure": "a calculated one from the Alexandria database"}, "values": {"electron_mass_mₑ": 0.16, "electron_masses_by_direction_mₑ": {"in the ab plane": 0.17, "along c": 0.16}, "electron_density_of_states_mass_mₑ": 0.16, "effective_density_of_conduction_states_at_300_K_per_cm3": 1.6e+18, "conduction_bottom_at": "Γ", "distance_to_the_next_conduction_band_eV": 1.45, "hole_mass_mₑ": 1.1, "hole_masses_by_direction_mₑ": {"in the ab plane": 1.0, "along c": 1.3}, "hole_density_of_states_mass_mₑ": 2.0, "effective_density_of_valence_states_at_300_K_per_cm3": 7.1e+19, "valence_top_at": "Γ", "distance_to_the_next_valence_band_eV": 0.0}, "measured": ["Measured on CdS (phase not stated): electron mass 0.21 m_e (weighted average over directions).", "Measured on CdS (P63mc): electron mass 0.21 m_e (single crystal, in the basal plane).", "Measured on CdS (P63mc): electron mass 0.2 m_e (single crystal, along c).", "Measured on CdS (P63mc): electron mass 0.21 m_e (average weighted mass).", "Measured on CdS (phase not stated): electron mass 0.21 m_e (averaged effective mass).", "Measured on CdS (wurtzite, P63mc): hole mass 0.8 m_e.", "Measured on CdS (phase not stated): hole mass 0.7 m_e (in the basal plane, 4.2 K).", "Measured on CdS (wurtzite, P63mc): hole mass 0.81 m_e (along c, B valence band).", "Measured on CdS (P63mc): hole mass 0.8 m_e (300 K).", "Measured on CdS (wurtzite, P63mc): hole mass 0.7 m_e (in the basal plane, A valence band).", "Measured on CdS (wurtzite, zincblende): hole mass 0.8 m_e (300 K).", "Measured on CdS (wurtzite, P63mc): hole mass 0.7 m_e (in the basal plane, heavy hole)."], "ground_state": {"method": "r²SCAN+rVV10", "program": "dft", "energy_above_hull_meV_per_atom": 0, "magnetic_order": "none"}, "notes_on_the_results": {"notes": ["Two bands meet at the valence top."]}, "run_times": {"this_property": ["r²SCAN+rVV10 single point with band energies, 3 runs (8 atoms, 64 k-points): from 7 s (bands at 1 k-point) to 22 s (bands at 83 k-points) on 4 vCPUs (AMD EPYC), summing to 40 s.", "r²SCAN+rVV10 single point with band energies, 4 runs (8 atoms, 64 k-points): from 10 s (bands at 209 k-points) to 13 s (bands at 320 k-points) on 16 vCPUs (AMD EPYC), summing to 49 s.", "BoltzTraP2, band interpolation and Boltzmann transport (8 atoms, 8 bands, 513 irreducible k-points): 18 s on 4 vCPUs (AMD EPYC).", "Together these used 17 vCPU-minutes."]}}